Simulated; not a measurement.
{"formula": "Ag2HgSnSe3S", "space_group": "Cm", "property": "band gap under pressure", "method": {"name": "r²SCAN+rVV10, from cells of slightly less and more volume with the shape and atoms relaxed, at 0 K", "program": "dft", "known_error": "In our tests of r²SCAN on nine mostly stiff crystals without moments, the gap's dE/d ln V was on average 1.0 eV from the measured one and its dE/dP 7 meV per GPa, though a soft crystal's error per GPa can be many times that."}, "notes": ["The remaining notes are on the crystal's structure and ground state.", "The ground state's two gaps alone don't show whether spin–orbit coupling has inverted the bands.", "r²SCAN+rVV10 puts Cu's and Ag's filled d levels too high, so such a compound's gap is typically 0.6 to 1.1 eV too narrow, and can close."], "caution": "Some of these results are doubtful; see the notes after them.", "structure": {"cell": {"a": 8.327, "b": 8.425, "c": 7.347, "beta": 124.24}, "sites": [["Ag", "4b", 0, 0.2289, 0], ["Hg", "2a", 0.5323, 0, 0.483], ["Sn", "2a", 1.0214, 0, 0.4844], ["Se", "2a", 0.6492, 0, 0.2161], ["Se", "4b", 0.1242, 0.242, 0.7357], ["S", "2a", 0.1463, 0, 0.2558]], "relaxed_in": "r²SCAN+rVV10", "starting_structure": "a calculated one from the Open Quantum Materials Database"}, "values": {"gap_slope_with_pressure_meV_per_GPa": 71.4, "gap_slope_with_log_volume_eV": -2.97, "least_direct_gap_slope_with_log_volume_eV": -2.97, "hydrostatic_bulk_modulus_GPa": 41.6}, "ground_state": {"method": "r²SCAN+rVV10", "program": "dft", "energy_above_hull_meV_per_atom": 24, "band_gap_eV": 0.12, "band_gap_with_spin_orbit_eV": 0.1, "magnetic_order": "none"}, "notes_on_the_results": {"notes": ["With 1% less and more volume (steps of 0.01 in ln V), and the shape and atoms relaxed, the pressure changes by +0.41 and −0.42 GPa, which is a bulk modulus of 41.6 GPa. Each 1% of volume changes a by 0.26%, b by 0.37% and c by 0.38%, and the angles too.", "The r²SCAN+rVV10 gap changes by +31 meV when squeezed and by −28 meV when stretched, so dE/d ln V is −2.97 eV and dE/dP is 71.4 meV per GPa.", "The gap stays direct, so the least direct gap has nearly the same slope.", "Spin–orbit coupling may invert the bands, and these values, which leave it out, could then be far off."]}, "run_times": {"this_property": ["r²SCAN+rVV10 relaxation in a fixed cell, 9 runs (8 atoms, 180 k-points): from 21 s (1 step) to 3.0 min (8 steps) on 16 vCPUs, summing to 13 min.", "r²SCAN+rVV10 single point with band energies, 3 runs (8 atoms): from 15 s (120 k-points, bands at 172 k-points) to 30 s (180 k-points, bands at 303 k-points) on 16 vCPUs (AMD EPYC), summing to 67 s.", "Together these used 3.8 vCPU-hours."]}}